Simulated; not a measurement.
{"formula": "BaLa5In3", "space_group": "P-62m", "property": "relaxed structure and formation energy", "method": {"name": "r²SCAN", "program": "dft", "known_error": "On alloys and other crystals with few anions or none in our tests, it missed measured formation enthalpies by 0.05 eV per atom and volumes by 1.5% on average. Its competing phases and elements may have used any of our builds. Put on one zero, their energies agreed within 0.13 meV per atom in nine of ten, but about one magnetic run in fifty ended in another state."}, "notes": ["A learned potential took the relaxation's first steps, and DFT finished it. No distortion of lower symmetry was looked for, except any that an order of spins or orbitals brings, so the crystal may be unstable against one.", "The hull is built from a list of measured and predicted phases of these elements, in the same method. Most of those were relaxed by a learned potential and then loosely by DFT, which in a few left the potential's cell as it was.", "The states at the Fermi level are averaged over about 0.1 eV.", "A label such as La1 counts that element's sites, in the structure's order.", "The formation energy is relative to bcc Ba, double hcp La and tetragonal In.", "Our list of phases has no other structure of this formula, so none was compared."], "caution": "Some of these results are doubtful; see the notes after them.", "values": {"formation_energy_eV_per_atom": -0.465, "energy_above_hull_meV_per_atom": 25, "cohesive_energy_eV_per_atom": 3.67, "band_gap_eV": 0.0, "states_at_fermi_level_per_eV_per_atom": 0.65, "unenhanced_sommerfeld_coefficient_mJ_per_K2_per_mol_of_atoms": 1.53, "density_g_per_cm3": 6.34, "volume_Å3_per_atom": 34.25, "magnetic_order": "ferromagnetic", "kind_of_order_is_decided_in_this_method": true, "net_moment_μB_per_formula_unit": 1.92, "dimensions_of_bonding": 3, "is_polar": false, "nearest_neighbours_Å": {"La–In": 3.22, "La–La": 3.28, "Ba–Ba": 3.6}, "neighbours": {"Ba": "2 Ba at 3.60 and 3.63 Å, 6 La (3 at 3.71 and 3 at 3.85 Å) and 6 In (3 at 3.76 and 3 at 3.88 Å)", "La1": "5 In (1 at 3.22, 2 at 3.36 and 2 at 3.61 Å), 4 La at 3.81 Å and 2 Ba at 3.85 Å", "La2": "5 In (1 at 3.26, 2 at 3.34 and 2 at 3.61 Å), 2 Ba at 3.71 Å and 4 La at 3.72 Å", "La3": "8 La (1 at 3.28 and 7 at 3.72 to 3.94 Å) and 6 In (3 at 3.64 and 3 at 3.85 Å)", "In1": "9 La at 3.22 to 3.85 Å and 2 Ba at 3.76 Å", "In2": "9 La at 3.26 to 3.64 Å and 2 Ba at 3.88 Å"}, "lowest_mixture_of_other_formulas": [{"formula": "La5In3", "space_group": "I4/mcm", "share_of_atoms": 0.627, "formation_energy_eV_per_atom": -0.547, "structure_is_by_analogy": true}, {"formula": "La3In", "space_group": "P6_3/mmc", "share_of_atoms": 0.218, "formation_energy_eV_per_atom": -0.392, "structure_is_by_analogy": true}, {"formula": "Ba28In11", "space_group": "Imm2", "share_of_atoms": 0.155, "formation_energy_eV_per_atom": -0.395, "structure_is_by_analogy": true}], "energy_above_that_mixture_meV_per_atom": 25}, "structure": {"cell": {"a": 9.929, "c": 7.222}, "sites": [["Ba", "2e", 0, 0, 0.249], ["La", "3f", 0.3432, 0, 0], ["La", "3g", 0.6735, 0, 0.5], ["La", "4h", "1/3", "2/3", 0.2728], ["In", "3f", 0.6674, 0, 0], ["In", "3g", 0.345, 0, 0.5]], "relaxed_in": "r²SCAN", "before_relaxation": {"source": "a calculated one from the Alexandria database", "space_group": "P6_3/mcm", "cell": {"a": 9.877, "c": 7.241}, "sites": [["Ba", "2b", 0, 0, 0], ["La", "4d", "1/3", "2/3", 0], ["La", "6g", 0.3367, 0, 0.25], ["In", "6g", 0.6624, 0, 0.25]]}}, "notes_on_the_results": {"notes": ["The crystal's relaxation began in space group P6_3/mcm with 18 atoms in the primitive cell, and didn't keep that symmetry.", "The La₃In in the mixture lies 6 meV per atom below a measured form, which is in space group Pm-3m (COD 1538828).", "DFT often gives a metal weak moments that the real one lacks, so this one's may not be real."]}, "run_times": {"relaxation_and_ground_state": ["The learned potential PET-MAD, first guess at the structure, which DFT may not use (18 atoms): 14 s on 4 vCPUs (AMD EPYC).", "r²SCAN single point, 2 runs (18 atoms): 43 s (96 k-points, light settings) and 82 s (36 k-points, spin-polarised) on 4 vCPUs (Intel Xeon).", "r²SCAN single point, 20 runs: from 10 s (18 atoms, 200 k-points) to 2.7 min (36 atoms, 100 k-points, spin-polarised) on 16 vCPUs, summing to 19 min.", "r²SCAN relaxation, 2 runs (spin-polarised): 45 s (18 atoms, 96 k-points, 5 steps) and 92 s (36 atoms, 48 k-points, 8 steps) on 16 vCPUs (AMD EPYC).", "r²SCAN single point (18 atoms, 96 k-points, spin-polarised, light settings): 54 s on 16 vCPUs (AMD EPYC).", "r²SCAN single point with band energies (18 atoms, 175 k-points, bands at 64 k-points, spin-polarised): 2.0 min on 16 vCPUs (Intel Xeon).", "Together these used 6.5 vCPU-hours."]}}